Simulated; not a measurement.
{"formula": "MgZr2Mn", "space_group": "P4/mmm", "property": "relaxed structure and formation energy", "method": {"name": "r²SCAN", "program": "dft", "known_error": "On magnetic metals in our tests, it missed measured formation enthalpies by 0.08 eV per atom and volumes by 2% on average. Its competing phases and elements may have used any of our builds. Put on one zero, their energies agreed within 0.13 meV per atom in nine of ten, but about one magnetic run in fifty ended in another state."}, "notes": ["A learned potential took the relaxation's first steps, and DFT finished it. No distortion of lower symmetry was looked for, except any that an order of spins or orbitals brings, so the crystal may be unstable against one.", "The hull is built from a list of measured and predicted phases of these elements, in the same method. Most of those were relaxed by a learned potential and then loosely by DFT, which in a few left the potential's cell as it was.", "In our tests the cohesive energies of 22 transition metals missed by 0.4 eV per atom on average, and a compound carries its elements' errors in proportion.", "The states at the Fermi level are averaged over about 0.1 eV.", "The formation energy is relative to hcp Mg, ω-Zr (lower in r²SCAN than its usual form) and antiferromagnetic δ-Mn (lower in r²SCAN than its usual form).", "Our list of phases has no other structure of this formula, so none was compared.", "r²SCAN can give a metal moments that are too large, or that the real one lacks, and can choose the wrong order."], "caution": "Some of these results are doubtful; see the notes after them.", "structure": {"cell": {"a": 3.05, "c": 9.006}, "sites": [["Mg", "1a", 0, 0, 0], ["Zr", "2h", 0.5, 0.5, 0.2831], ["Mn", "1b", 0, 0, 0.5]], "relaxed_in": "r²SCAN", "before_relaxation": {"source": "a calculated one from the Alexandria database", "space_group": "P4/mmm", "cell": {"a": 3.155, "c": 7.972}, "sites": [["Mg", "1a", 0, 0, 0], ["Zr", "2h", 0.5, 0.5, 0.3036], ["Mn", "1b", 0, 0, 0.5]]}}, "values": {"formation_energy_eV_per_atom": -0.009, "energy_above_hull_meV_per_atom": 67, "cohesive_energy_eV_per_atom": 4.09, "band_gap_eV": 0.0, "states_at_fermi_level_per_eV_per_atom": 0.67, "unenhanced_sommerfeld_coefficient_mJ_per_K2_per_mol_of_atoms": 1.57, "density_g_per_cm3": 5.19, "volume_Å3_per_atom": 20.95, "magnetic_order": "ferromagnetic", "kind_of_order_is_decided_in_this_method": false, "net_moment_μB_per_formula_unit": 2.18, "dimensions_of_bonding": 3, "is_polar": false, "nearest_neighbours_Å": {"Zr–Mn": 2.91, "Mg–Mg": 3.05}, "neighbours": {"Mg": "4 Mg at 3.05 Å and 8 Zr at 3.34 Å [cuboctahedron]", "Zr": "4 Mn at 2.91 Å, 4 Zr at 3.05 Å and 4 Mg at 3.34 Å [cuboctahedron]", "Mn": "8 Zr at 2.91 Å and 4 Mn at 3.05 Å [cuboctahedron]"}, "lowest_mixture_of_other_formulas": [{"formula": "MgZr", "space_group": "P4/nmm", "share_of_atoms": 0.5, "formation_energy_eV_per_atom": -0.023, "structure_is_from": "OQMD"}, {"formula": "ZrMn2", "space_group": "P6_3/mmc", "share_of_atoms": 0.375, "formation_energy_eV_per_atom": -0.171, "structure_is_from": "the Materials Project"}, {"formula": "Zr", "share_of_atoms": 0.125}], "energy_above_that_mixture_meV_per_atom": 67}, "notes_on_the_results": {"notes": ["The magnetic order is undecided, since the lowest states are too close to rank with confidence."]}, "run_times": {"relaxation_and_ground_state": ["The learned potential PET-OMat, first guess at the structure, which DFT may not use (4 atoms): 7 s on 4 vCPUs (AMD EPYC).", "r²SCAN single point, 20 runs: from 5 s (4 atoms, 384 k-points, light settings) to 26 s (8 atoms, 256 k-points, spin-polarised, light settings) on 4 vCPUs (AMD EPYC), summing to 4.7 min.", "r²SCAN single point, 4 runs (spin-polarised): from 14 s (16 atoms, 180 k-points, light settings) to 24 s (16 atoms, 216 k-points, light settings) on 16 vCPUs (AMD EPYC), summing to 75 s.", "r²SCAN relaxation, 7 runs (4 atoms, spin-polarised): from 14 s (432 k-points, 2 steps) to 34 s (432 k-points, 10 steps) on 4 vCPUs (AMD EPYC), summing to 2.3 min.", "r²SCAN relaxation, 10 runs: from 8 s (8 atoms, 242 k-points, spin-polarised, 4 steps) to 35 s (8 atoms, 1,350 k-points, spin-polarised, 5 steps) on 16 vCPUs (AMD EPYC), summing to 2.9 min.", "r²SCAN single point, 9 runs (spin-polarised, light settings): from 9 s (8 atoms, 192 k-points) to 20 s (4 atoms, 392 k-points) on 4 vCPUs (AMD EPYC), summing to 2.3 min.", "r²SCAN single point with band energies (4 atoms, 2,420 k-points, bands at 234 k-points, spin-polarised): 13 s on 16 vCPUs (AMD EPYC).", "Together these used 1.8 vCPU-hours."]}}